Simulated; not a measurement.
{"material": "amorphous Ta₀.₇La₀.₃O₂.₂ on monolayer WSe₂", "family": "amorphous insulators on monolayer channels", "design": {"channel": "WSe2", "host": "Ta", "guest": "La", "share": 0.3, "nitrogen": 0}, "what": "one periodic stack of amorphous Ta₀.₇La₀.₃O₂.₂ and monolayer WSe₂, with two interfaces", "formula": "La11Ta25W12H8O83Se24", "method": "A stack is periodic, with one perfect trigonal prismatic sheet of 12 formula units between the two faces of a film of the insulator. The film was melted and quenched alone by the learned potential PET-MAD, with every mass set to 25 u, and four hydrogens on each face, which extra anions balance (two H₂O in an oxide). Restraints kept it within 21 Å, the anions apart, and each hydrogen on an anion near its face. That potential, with D3's dispersion, laid the sheet on the film and set the stack's height. Then r²SCAN+rVV10 relaxed its atoms for up to about eight steps at Γ, and r²SCAN at one other k-point lined up the sheet and the film's middle by the potentials at their atoms. The insulator's edges are medians over 6 cells of the glass alone, which PET-MAD quenched and r²SCAN relaxed. They are from PBE0 with 1/ε∞ of exact exchange, in one snapshot of PET-MAD's zero-point and 300 K vibrations. The sheet is cut from the 2H crystal, as r²SCAN+rVV10 relaxes that. Its edges are the free sheet's in HSE06, each moved as spin–orbit coupling moves r²SCAN's. The code is our DFT code, but for the crystal, the spin–orbit shifts and the glass's ε∞, which are VASP's.", "check_against_measurements": {"summary": "This method failed its check, against 20 barriers for holes by photoemission on MoS₂ and WS₂ of one or more layers. A change of insulator was 1.31 eV off (root mean square), where 0.5 was allowed and predicting no change gives 1.28. The values were 1.0 eV off, and the worst, one each of TiO₂ and ZnO, 2.5 eV. Three changes of channel on silica were 0.95 eV off, against 0.57. Six conduction edges by internal photoemission were from 0.4 eV too low to 1.4 eV too high. These figures are from before hydrogen was tethered to the anions in the melt. The channel's gap, which the barrier for electrons subtracts, is unchecked, as are the density, the permittivity and the bonds.", "properties": {}}, "caveats": ["The barriers rest on the dipoles of the film's faces, which the potential and the assumed amount of hydrogen set, and the standard errors leave that out. The potential feels no long-range field, and nothing keeps a film unpolarised. So a stack's barriers are for the film's middle, between faces whose own can differ by 2 eV. An insulator that is grown on a sheet may meet it quite differently, and its screening of the sheet's gap isn't included.", "A stack has a gap if r²SCAN gives it over 0.3 eV at its one k-point. The others are averaged in, and the mean is unsound if they are the majority.", "By our own rule, a cell is partly crystallised if its cations' strongest Bragg peak is over half a perfect crystal's. Glassy ones have 0.15 to 0.4 of it, and some lie between.", "The hybrid's gaps of these glasses can miss those of real films by about 2 eV either way. Silica's is 9.9 eV against a measured 8.9 (Afanas'ev and Stesmans, 2000).", "The quick quench leaves defects in some films, such as molecules of water, or silicon with under four anions."], "this_stack": {"electron_barrier_ev": 1.089, "hole_barrier_ev": 2.877, "r2scan_gap_at_one_k_point_ev": 2.266}, "mean_of_all_stacks": {"electron_barrier_ev": 1.087, "hole_barrier_ev": 2.877, "percent_with_a_gap": 100.0}, "partly_crystallised": false, "strongest_bragg_peak_of_the_cations": 0.311, "closest_pair_across_without_hydrogen": {"atoms": "Se–O", "angstrom": 3.06}, "hydrogens_on_no_anion": 0, "oxygens_with_two_or_more_hydrogens": 1, "quench_ps": 13.8, "structure_from_learned_potential": {"lattice_angstrom": [[11.424, 0.0, 0.0], [-5.712, 9.894, 0.0], [0.0, 0.0, 24.72]], "sites_fractional": [["W", 0.1405, 0.6385, 0.0692], ["Se", 0.8083, 0.305, 0.0021], ["Se", 0.8079, 0.3055, 0.1367], ["W", 0.3074, 0.9724, 0.0687], ["Se", 0.9734, 0.6372, 0.0023], ["Se", 0.9741, 0.6392, 0.1364], ["W", 0.142, 0.1393, 0.0684], ["Se", 0.8087, 0.8071, 0.0017], ["Se", 0.8081, 0.8057, 0.1343], ["W", 0.3084, 0.473, 0.0682], ["Se", 0.9756, 0.1405, 0.0015], ["Se", 0.9755, 0.1387, 0.1359], ["W", 0.4753, 0.8064, 0.0685], ["Se", 0.1394, 0.4709, 0.0023], ["Se", 0.1422, 0.4727, 0.1363], ["W", 0.4743, 0.3056, 0.0678], ["Se", 0.1418, 0.9723, 0.0011], ["Se", 0.141, 0.9725, 0.1357], ["W", 0.6402, 0.6386, 0.0679], ["Se", 0.3079, 0.3059, 0.0008], ["Se", 0.3091, 0.3068, 0.1352], ["W", 0.8086, 0.9743, 0.0685], ["Se", 0.4747, 0.6399, 0.001], ["Se", 0.4748, 0.6395, 0.1353], ["W", 0.6416, 0.1389, 0.0691], ["Se", 0.3075, 0.8051, 0.002], ["Se", 0.3084, 0.8061, 0.1359], ["W", 0.8078, 0.4716, 0.0691], ["Se", 0.4747, 0.1382, 0.0011], ["Se", 0.4741, 0.1398, 0.1355], ["W", 0.9759, 0.8057, 0.0685], ["Se", 0.6421, 0.4724, 0.0008], ["Se", 0.6401, 0.4718, 0.1351], ["W", 0.9745, 0.3053, 0.0695], ["Se", 0.6416, 0.9733, 0.0012], ["Se", 0.642, 0.9721, 0.136], ["La", 0.1042, 0.903, 0.4804], ["La", 0.3957, 0.1652, 0.2721], ["Ta", 0.0199, 0.0109, 0.2929], ["O", 0.8032, 0.1648, 0.6857], ["O", 0.6432, 0.4019, 0.5983], ["O", 0.4718, 0.8028, 0.3283], ["O", 0.4679, 0.5289, 0.8603], ["O", 0.6937, 0.7497, 0.7871], ["O", 0.1387, 0.9877, 0.8621], ["Ta", 0.4936, 0.4232, 0.3561], ["O", 0.0879, 0.3368, 0.6732], ["O", 0.8661, 0.7589, 0.8731], ["O", 0.1864, 0.8601, 0.6839], ["O", 0.6437, 0.5392, 0.7301], ["O", 0.6091, 0.3935, 0.4061], ["Ta", 0.0459, 0.5949, 0.5706], ["Ta", 0.5416, 0.001, 0.3377], ["O", 0.9949, 0.7273, 0.5562], ["O", 0.8361, 0.9221, 0.5028], ["O", 0.7327, 0.2662, 0.4555], ["O", 0.5642, 0.7662, 0.6863], ["O", 0.7393, 0.2331, 0.5896], ["O", 0.3927, 0.1579, 0.6029], ["O", 0.3302, 0.4007, 0.5503], ["O", 0.7807, 0.4296, 0.8768], ["Ta", 0.1724, 0.4744, 0.7264], ["La", 0.1341, 0.1454, 0.8025], ["Ta", 0.7323, 0.3251, 0.3882], ["O", 0.9644, 0.4815, 0.6322], ["O", 0.3488, 0.9559, 0.3135], ["O", 0.4395, 0.5578, 0.3372], ["O", 0.1711, 0.7765, 0.7971], ["O", 0.2193, 0.6263, 0.5696], ["La", 0.7585, 0.5158, 0.4913], ["Ta", 0.7384, 0.9399, 0.7974], ["O", 0.5028, 0.316, 0.8109], ["O", 0.5209, 0.0514, 0.5281], ["O", 0.8897, 0.7271, 0.4489], ["Ta", 0.9033, 0.2897, 0.6323], ["O", 0.7281, 0.9445, 0.6051], ["Ta", 0.7057, 0.7289, 0.7081], ["Ta", 0.6557, 0.7939, 0.4797], ["O", 0.51, 0.9677, 0.6589], ["Ta", 0.5472, 0.2037, 0.5688], ["O", 0.3975, 0.421, 0.4327], ["O", 0.8635, 0.5165, 0.3985], ["O", 0.212, 0.6713, 0.3209], ["O", 0.9078, 0.0801, 0.8119], ["O", 0.2684, 0.6117, 0.7941], ["O", 0.3556, 0.7129, 0.4292], ["O", 0.9757, 0.2238, 0.5828], ["O", 0.8798, 0.7694, 0.6785], ["Ta", 0.5559, 0.2216, 0.7695], ["O", 0.7099, 0.611, 0.3484], ["O", 0.1785, 0.4519, 0.3745], ["O", 0.1782, 0.1665, 0.2506], ["O", 0.9222, 0.8782, 0.3492], ["O", 0.9776, 0.6825, 0.3074], ["O", 0.1194, 0.828, 0.3913], ["Ta", 0.569, 0.4374, 0.6609], ["Ta", 0.4371, 0.8867, 0.4771], ["Ta", 0.3328, 0.636, 0.3626], ["O", 0.2454, 0.3883, 0.7705], ["O", 0.0067, 0.4585, 0.7475], ["La", 0.3591, 0.8427, 0.7304], ["O", 0.3965, 0.4054, 0.655], ["Ta", 0.9019, 0.4564, 0.8104], ["O", 0.6428, 0.6268, 0.6361], ["La", 0.4129, 0.6239, 0.5983], ["O", 0.1345, 0.9362, 0.2766], ["Ta", 0.6709, 0.9731, 0.6717], ["O", 0.6206, 0.975, 0.758], ["O", 0.168, 0.1116, 0.7066], ["O", 0.5431, 0.3987, 0.2858], ["O", 0.1019, 0.7408, 0.8953], ["La", 0.1885, 0.2154, 0.6199], ["O", 0.4599, 0.976, 0.4105], ["O", 0.4238, 0.0457, 0.7791], ["O", 0.8952, 0.6117, 0.7977], ["O", 0.0469, 0.4984, 0.8547], ["O", 0.5572, 0.2811, 0.6984], ["O", 0.8029, 0.9302, 0.7165], ["Ta", 0.1669, 0.811, 0.3222], ["O", 0.6515, 0.9054, 0.8654], ["Ta", 0.3651, 0.3181, 0.4931], ["O", 0.3936, 0.8597, 0.8607], ["O", 0.879, 0.3125, 0.351], ["O", 0.6347, 0.7395, 0.4107], ["O", 0.6405, 0.9554, 0.4635], ["O", 0.4881, 0.7627, 0.5206], ["O", 0.5211, 0.2989, 0.5085], ["La", 0.6797, 0.7994, 0.3179], ["La", 0.8057, 0.1303, 0.5099], ["La", 0.6636, 0.5482, 0.8352], ["O", 0.9448, 0.4774, 0.5183], ["O", 0.2819, 0.6174, 0.6823], ["Ta", 0.043, 0.8191, 0.8345], ["O", 0.5522, 0.0469, 0.2568], ["O", 0.0328, 0.1608, 0.3348], ["O", 0.6603, 0.652, 0.5225], ["O", 0.3527, 0.249, 0.3497], ["Ta", 0.2939, 0.4781, 0.8468], ["O", 0.8743, 0.9486, 0.2508], ["O", 0.9827, 0.2304, 0.4456], ["O", 0.7407, 0.2891, 0.7887], ["O", 0.2858, 0.599, 0.8992], ["Ta", 0.0706, 0.9231, 0.6905], ["Ta", 0.2167, 0.6948, 0.859], ["La", 0.8397, 0.8123, 0.5841], ["O", 0.1922, 0.3083, 0.873], ["O", 0.0188, 0.8963, 0.7684], ["O", 0.0537, 0.9785, 0.6172], ["Ta", 0.018, 0.2879, 0.3767], ["O", 0.5934, 0.1956, 0.3426], ["O", 0.2181, 0.1465, 0.4916], ["O", 0.7085, 0.0182, 0.3417], ["Ta", 0.8854, 0.6891, 0.3717], ["O", 0.2673, 0.8561, 0.498], ["O", 0.64, 0.6379, 0.2414], ["H", 0.643, 0.0937, 0.2428], ["H", 0.7144, 0.6634, 0.2168], ["H", 0.1828, 0.2527, 0.253], ["H", 0.611, 0.5446, 0.255], ["H", 0.4054, 0.9423, 0.8442], ["H", 0.5569, 0.8798, 0.8715], ["H", 0.8303, 0.4689, 0.9098], ["H", 0.8676, 0.8068, 0.9057]]}, "structure_after_r2scan": {"lattice_angstrom": [[11.424, 0.0, 0.0], [-5.712, 9.894, 0.0], [0.0, 0.0, 24.72]], "sites_fractional": [["W", 0.1196, 0.6149, 0.0669], ["Se", 0.7859, 0.2809, 0.9993], ["Se", 0.7872, 0.2822, 0.1347], ["W", 0.2855, 0.9489, 0.0671], ["Se", 0.9529, 0.6149, 0.9998], ["Se", 0.953, 0.6152, 0.1347], ["W", 0.1198, 0.1154, 0.0665], ["Se", 0.7863, 0.7832, 0.0001], ["Se", 0.7867, 0.7822, 0.1336], ["W", 0.2868, 0.4497, 0.0659], ["Se", 0.9532, 0.1157, 0.9988], ["Se", 0.9542, 0.1165, 0.1345], ["W", 0.4538, 0.7824, 0.0671], ["Se", 0.1191, 0.4487, 0.9987], ["Se", 0.1205, 0.4486, 0.1342], ["W", 0.4532, 0.2825, 0.0662], ["Se", 0.1198, 0.9487, 0.999], ["Se", 0.1191, 0.9492, 0.1347], ["W", 0.6188, 0.6146, 0.0668], ["Se", 0.2865, 0.2819, 0.9985], ["Se", 0.2872, 0.2836, 0.1334], ["W", 0.7867, 0.9506, 0.0671], ["Se", 0.4546, 0.6166, 0.999], ["Se", 0.4523, 0.6149, 0.1343], ["W", 0.6198, 0.1151, 0.0673], ["Se", 0.2868, 0.7828, 0.0002], ["Se", 0.2863, 0.7821, 0.1346], ["W", 0.7863, 0.4482, 0.0669], ["Se", 0.453, 0.1147, 0.9993], ["Se", 0.4523, 0.1164, 0.1344], ["W", 0.9541, 0.7823, 0.0669], ["Se", 0.6203, 0.4492, 0.9987], ["Se", 0.6195, 0.4478, 0.1339], ["W", 0.9535, 0.2822, 0.0667], ["Se", 0.6197, 0.9494, 0.9994], ["Se", 0.6202, 0.9486, 0.135], ["La", 0.0886, 0.8999, 0.4774], ["La", 0.3824, 0.1434, 0.2787], ["Ta", 0.0095, 0.9929, 0.2917], ["O", 0.8367, 0.2118, 0.6767], ["O", 0.6417, 0.406, 0.6087], ["O", 0.4624, 0.7842, 0.3344], ["O", 0.4693, 0.5315, 0.8448], ["O", 0.6952, 0.7938, 0.7881], ["O", 0.147, 0.9984, 0.8636], ["Ta", 0.4841, 0.4036, 0.3615], ["O", 0.1111, 0.3791, 0.665], ["O", 0.876, 0.777, 0.872], ["O", 0.1933, 0.8824, 0.6832], ["O", 0.6499, 0.5746, 0.7359], ["O", 0.6055, 0.3783, 0.4096], ["Ta", 0.0982, 0.6394, 0.5483], ["Ta", 0.5327, 0.9825, 0.3432], ["O", 0.9873, 0.7345, 0.5497], ["O", 0.8425, 0.9154, 0.5028], ["O", 0.7422, 0.2639, 0.4596], ["O", 0.5785, 0.8182, 0.6837], ["O", 0.7612, 0.2614, 0.5809], ["O", 0.39, 0.1641, 0.6085], ["O", 0.3466, 0.3911, 0.5542], ["O", 0.8183, 0.46, 0.8778], ["Ta", 0.1853, 0.5071, 0.7224], ["La", 0.1457, 0.1603, 0.8049], ["Ta", 0.7305, 0.3123, 0.3913], ["O", 0.9892, 0.5221, 0.611], ["O", 0.3406, 0.9352, 0.3199], ["O", 0.4311, 0.5397, 0.3428], ["O", 0.1926, 0.8055, 0.7954], ["O", 0.2347, 0.6034, 0.5654], ["La", 0.771, 0.5053, 0.4976], ["Ta", 0.7506, 0.9872, 0.794], ["O", 0.5723, 0.3298, 0.8196], ["O", 0.4989, 0.0311, 0.5355], ["O", 0.8722, 0.7137, 0.4475], ["Ta", 0.9354, 0.3376, 0.6202], ["O", 0.7557, 0.9836, 0.602], ["Ta", 0.7049, 0.7619, 0.7105], ["Ta", 0.6605, 0.7865, 0.4811], ["O", 0.5511, 0.0495, 0.6473], ["Ta", 0.5454, 0.1826, 0.5827], ["O", 0.4054, 0.4089, 0.4397], ["O", 0.8578, 0.5048, 0.3981], ["O", 0.2032, 0.6509, 0.3279], ["O", 0.923, 0.1045, 0.8136], ["O", 0.2963, 0.648, 0.7902], ["O", 0.3485, 0.6976, 0.4363], ["O", 0.0025, 0.2606, 0.5735], ["O", 0.8778, 0.7965, 0.6836], ["Ta", 0.5969, 0.2251, 0.7718], ["O", 0.699, 0.595, 0.3488], ["O", 0.1728, 0.4325, 0.3803], ["O", 0.171, 0.1453, 0.2485], ["O", 0.9128, 0.864, 0.3495], ["O", 0.9703, 0.6693, 0.3075], ["O", 0.1092, 0.8085, 0.3944], ["Ta", 0.5783, 0.4541, 0.6689], ["Ta", 0.4331, 0.8733, 0.4844], ["Ta", 0.3252, 0.6177, 0.3699], ["O", 0.2326, 0.4023, 0.7696], ["O", 0.0294, 0.509, 0.7402], ["La", 0.3725, 0.8748, 0.7243], ["O", 0.4027, 0.4136, 0.6618], ["Ta", 0.9278, 0.4788, 0.8106], ["O", 0.6412, 0.645, 0.6419], ["La", 0.4203, 0.6139, 0.5998], ["O", 0.1318, 0.9237, 0.2816], ["Ta", 0.7011, 0.0259, 0.6657], ["O", 0.6449, 0.0448, 0.7516], ["O", 0.1698, 0.1293, 0.7077], ["O", 0.5299, 0.3753, 0.2909], ["O", 0.1023, 0.7353, 0.8899], ["La", 0.1939, 0.2285, 0.6193], ["O", 0.4497, 0.9579, 0.4182], ["O", 0.4327, 0.0658, 0.7786], ["O", 0.91, 0.6313, 0.7969], ["O", 0.0829, 0.508, 0.8462], ["O", 0.5837, 0.309, 0.7092], ["O", 0.8123, 0.9702, 0.7155], ["Ta", 0.1573, 0.7901, 0.3257], ["O", 0.6611, 0.9709, 0.8597], ["Ta", 0.3821, 0.304, 0.4989], ["O", 0.4038, 0.8962, 0.8658], ["O", 0.8737, 0.2973, 0.3532], ["O", 0.6306, 0.7335, 0.412], ["O", 0.6343, 0.9452, 0.4685], ["O", 0.4955, 0.7588, 0.5247], ["O", 0.5374, 0.2873, 0.5173], ["La", 0.6676, 0.78, 0.3178], ["La", 0.8115, 0.1252, 0.512], ["La", 0.6818, 0.5685, 0.8343], ["O", 0.9908, 0.5203, 0.4984], ["O", 0.3046, 0.6517, 0.6803], ["Ta", 0.0534, 0.8315, 0.8336], ["O", 0.543, 0.0318, 0.2627], ["O", 0.0254, 0.1465, 0.331], ["O", 0.661, 0.647, 0.5263], ["O", 0.3408, 0.2284, 0.3566], ["Ta", 0.2959, 0.4936, 0.8431], ["O", 0.8621, 0.9251, 0.2502], ["O", 0.9759, 0.1964, 0.4437], ["O", 0.7914, 0.3053, 0.7888], ["O", 0.3122, 0.6276, 0.8961], ["Ta", 0.0745, 0.9425, 0.6916], ["Ta", 0.2417, 0.7216, 0.8558], ["La", 0.843, 0.8082, 0.5866], ["O", 0.205, 0.3256, 0.8729], ["O", 0.0275, 0.9149, 0.7697], ["O", 0.0523, 0.9906, 0.6185], ["Ta", 0.012, 0.2685, 0.3772], ["O", 0.5842, 0.1747, 0.3506], ["O", 0.229, 0.1352, 0.4969], ["O", 0.6998, 0.9994, 0.3434], ["Ta", 0.8739, 0.6725, 0.372], ["O", 0.2402, 0.8123, 0.5081], ["O", 0.621, 0.6117, 0.242], ["H", 0.6349, 0.0815, 0.2497], ["H", 0.6995, 0.6371, 0.2197], ["H", 0.1733, 0.2306, 0.2469], ["H", 0.5931, 0.5202, 0.2569], ["H", 0.4069, 0.9734, 0.8473], ["H", 0.5654, 0.9354, 0.8695], ["H", 0.8709, 0.5066, 0.9096], ["H", 0.8741, 0.8369, 0.899]]}, "definitions": "The barrier for holes is the channel's valence edge less the insulator's, and that for electrons is the insulator's conduction edge less the channel's. By our own rule, the glass's valence edge passes over one filled level for every 20 anions, which in oxides usually puts it 0.2 to 0.7 eV under the highest, and with nitrogen can put it further. Its conduction edge passes over up to as many empty levels that are spread over fewer than ten atoms.", "run_times": ["r²SCAN and HSE06 on the channel in our DFT code, 2 runs (3 to 12 atoms): 24 to 45 s each on 16 vCPUs (AMD EPYC, Intel Xeon).", "melt, quench and vibrations of the glass with PET-MAD, 6 runs (96 atoms): 793 to 2,011 s each on 4 vCPUs (AMD EPYC, Intel Xeon).", "r²SCAN relaxation of the glass in our DFT code, 6 runs (96 atoms): 142 to 574 s each on 16 vCPUs (AMD EPYC, Intel Xeon).", "levels of the glass in our DFT code, once with HSE06 and twice with dielectric-dependent PBE0, 6 runs (96 atoms): 222 to 411 s each on 16 vCPUs (AMD EPYC, Intel Xeon).", "melt and quench of the film with PET-MAD, 16 runs (127 atoms): 1,519 to 6,025 s each on 4 vCPUs (AMD EPYC).", "relaxation of the sheet on the film with PET-MAD and D3, 16 runs (163 atoms): 320 to 909 s each on 4 vCPUs (AMD EPYC).", "r²SCAN+rVV10 relaxation of the stack in our DFT code, 16 runs (163 atoms): 74 to 170 s each on 16 vCPUs (AMD EPYC, Intel Xeon)."]}